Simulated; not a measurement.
{"formula": "BiRuTe", "space_group": "P2_1/c", "property": "lattice thermal conductivity", "of": {"temperature_K": 300}, "method": {"name": "the phonons' Boltzmann equation with three-phonon, four-phonon and isotope scattering, and wave-like tunnelling between branches, on forces from r²SCAN", "program": "The DFT code, phono3py 4.13 and FourPhonon 1.3, with our own scripts for the force constants", "known_error": "In our test of r²SCAN near 300 K on 44 crystals that are bonded in three dimensions, it lay typically 13% above single crystals' measured values and 50% above polycrystals', and one in ten was off by a factor of 2."}, "notes": ["The conductivity is a mean over directions, for the perfect lattice as it is at 0 K, whether or not that survives to this temperature.", "The force constants were fitted to the forces in 118 randomly displaced supercells, with Born charges found by perturbation theory with r²SCAN.", "The strongest bonds set the cubic forces' share, which says little of a loosely held atom.", "The carriers' medians are weighted by the heat that each mode carries, and that of the free path needn't be the product of the other two. These medians follow whichever modes still carry the heat, so more scattering can raise them.", "Branches are counted from the lowest at each wavevector.", "The phonons' mesh has 729 wavevectors, and a listed mode's share of the heat is that of all its equivalent wavevectors together. The modes nearest Γ also stand for the longer waves that the mesh misses, so their shares, and those of the lowest frequencies, depend on the mesh.", "Tunnelling between branches is in the conductivity, and is left out of the shares of the heat and of the medians.", "The grains' walls are taken to scatter every phonon. The values by axis within one grain include tunnelling.", "The crystal is taken as perfectly ordered, and any mixing of its elements on one kind of site, as in a solid solution, would usually lower the conductivity, and greatly if their masses differ widely.", "Wavevectors q are in the reciprocal axes of the conventional cell.", "The vibrations are calculated without spin–orbit coupling, which can shift them with such heavy atoms.", "The remaining notes are on the crystal's structure and ground state.", "Without spin–orbit coupling, the gap in r²SCAN of a compound of Pb, Bi or Po can be far wider than the real one, as it is in PbTe and Bi₂Te₃."], "structure": {"cell": {"a": 6.806, "b": 6.679, "c": 6.845, "beta": 114.38}, "sites": [["Bi", "4e", 0.1407, 0.143, 0.3797], ["Ru", "4e", 0.286, 0.5067, 0.2963], ["Te", "4e", 0.349, 0.6363, 0.6758]], "relaxed_in": "r²SCAN", "starting_structure": "a calculated one, made by putting other elements into a structure from the Materials Project or the Crystallography Open Database and relaxing it with the learned potential PET-OMat"}, "values": {"conductivity_W_per_m_K": 11, "conductivity_by_axis_W_per_m_K": {"a": 11, "b": 11, "c": 11}, "principal_conductivities_W_per_m_K": [10, 11, 11], "isotopically_pure_conductivity_W_per_m_K": 11, "conductivity_in_100_nm_grains_W_per_m_K": 5.0, "conductivity_by_axis_within_one_100_nm_grain_W_per_m_K": {"a": 4.9, "b": 5.3, "c": 5.1}, "frequency_below_which_heat_is_carried_in_100_nm_grains_cm-1": {"50%": 61, "90%": 125}, "percent_of_heat_by_the_lowest_three_branches_in_100_nm_grains": 63, "lattice_thermal_diffusivity_mm2_per_s": 6.5, "isochoric_heat_capacity_MJ_per_m3_K": 1.67, "heat_carriers": {"median_free_path_nm": 120, "median_speed_km_per_s": 2.3, "median_lifetime_ps": 45, "percent_of_heat_capacity_that_carries_half_the_heat": 1.1}, "frequency_below_which_heat_is_carried_cm-1": {"50%": 46, "90%": 91}, "percent_of_heat_by_frequency_cm-1": {"0 to 20": 10, "20 to 40": 31, "40 to 60": 28, "60 to 80": 17, "80 to 100": 6, "100 to 120": 2, "120 to 140": 3, "over 140": 3}, "percent_of_heat_by_branch": {"1": 34, "2": 22, "3": 24, "4": 3, "5": 5, "6": 2, "7 to 36": 11}, "modes_that_carry_the_most_heat": [{"branch": 3, "at": "q = (0, 0, 1/9)", "equivalent_wavevectors": 2, "frequency_cm-1": 26, "speed_km_per_s": 4.3, "lifetime_ps": 170, "percent_of_heat": 2.2}, {"branch": 3, "at": "q = (1/9, 0, −1/9)", "equivalent_wavevectors": 2, "frequency_cm-1": 27, "speed_km_per_s": 4.2, "lifetime_ps": 170, "percent_of_heat": 2.1}, {"branch": 1, "at": "q = (0, 1/9, 0)", "equivalent_wavevectors": 2, "frequency_cm-1": 13, "speed_km_per_s": 2.3, "lifetime_ps": 550, "percent_of_heat": 1.9}, {"branch": 3, "at": "q = (1/9, 0, 0)", "equivalent_wavevectors": 2, "frequency_cm-1": 26, "speed_km_per_s": 4.3, "lifetime_ps": 140, "percent_of_heat": 1.8}, {"branch": 1, "at": "q = (0, 0, 1/9)", "equivalent_wavevectors": 2, "frequency_cm-1": 14, "speed_km_per_s": 2.4, "lifetime_ps": 410, "percent_of_heat": 1.6}, {"branch": 3, "at": "q = (0, 1/9, 0)", "equivalent_wavevectors": 2, "frequency_cm-1": 26, "speed_km_per_s": 4.6, "lifetime_ps": 99, "percent_of_heat": 1.4}, {"branch": 3, "at": "q = (0, 1/9, 1/9)", "equivalent_wavevectors": 4, "frequency_cm-1": 35, "speed_km_per_s": 4.3, "lifetime_ps": 66, "percent_of_heat": 1.4}, {"branch": 1, "at": "q = (1/9, 0, 0)", "equivalent_wavevectors": 2, "frequency_cm-1": 13, "speed_km_per_s": 2.2, "lifetime_ps": 410, "percent_of_heat": 1.4}], "heat_capacity_weighted_anharmonic_linewidth_percent_of_frequency": 0.42, "cubic_forces_at_classical_thermal_displacements_percent_of_harmonic": 14, "four_phonon_percent_of_heat_carrying_phonons_scattering": 2, "tunnelling_percent_of_conductivity": 1}, "ground_state": {"method": "r²SCAN", "program": "dft", "energy_above_hull_meV_per_atom": 0, "magnetic_order": "none"}, "notes_on_the_results": {"notes": ["The direction of the lowest principal value lies 23° from the normal to b and c.", "The conductivity would be 2% higher without four-phonon scattering, and 1% lower in the relaxation-time approximation.", "Our own correction for the longest sound waves, which phono3py's mesh samples poorly, gives 12% of the conductivity.", "By the fitted force constants, the lowest optical mode at Γ is 65 cm⁻¹, with 71% of its kinetic energy on Bi and 24% on Te; and the lowest mode of the waves that double the cell, at q = (1/2, 0, 0), is 49 cm⁻¹, moving the atoms mostly along c, with 47% of its kinetic energy on Bi, 34% on Te and 19% on Ru. A mode can be low because its atoms are heavy, so these shares needn't show which atom is held most loosely.", "A separate calculation of its harmonic spectrum, by frozen waves, found no imaginary mode at its own wavevectors."]}, "run_times": {"this_property": ["Drawing of randomly displaced supercells: 1 s on 4 vCPUs (Intel Xeon).", "r²SCAN single point, 95 runs: from 54 s (36 atoms, 3×3×3 k-mesh) to 9.0 min (60 atoms, 24 k-points) on 4 vCPUs, summing to 4.4 h.", "r²SCAN single point, 25 runs: from 26 s (36 atoms, 3×3×3 k-mesh) to 1.7 min (60 atoms, 16 k-points) on 16 vCPUs, summing to 20 min.", "r²SCAN single point, 2 runs: 4 s (60 atoms, 12 k-points) and 4 s (48 atoms, 24 k-points) on one H100 GPU.", "r²SCAN DFPT permittivity and Born charges with their ground state (12 atoms, 150 k-points, 486-point k-mesh for the density and further k-points of its own for the field's response): 3.1 min on 16 vCPUs (AMD EPYC).", "phono3py and FourPhonon, phonon Boltzmann transport with three-phonon scattering and randomly sampled four-phonon processes, after a fit of force constants to given forces (12 atoms, 729 three-phonon q-points): 5.8 min on 16 vCPUs (AMD EPYC).", "Together these used 25 vCPU-hours and 8 s of an H100."]}}